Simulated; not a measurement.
{"formula": "SrAlRuO6", "space_group": "P312", "property": "altermagnetism and spin splitting", "method": {"name": "r²SCAN", "program": "dft", "known_error": "Its classing of a given order agreed with a second analysis for all 137 antiferromagnets in our tests, so it is as sure as the calculated order and structure."}, "notes": ["The remaining notes are on the crystal's structure and ground state.", "r²SCAN can choose the wrong magnetic order, or give one to a crystal that really has none."], "caution": "The crystal's structure or ground state is in some doubt; see the notes after the results.", "values": {"is_altermagnet": false, "largest_spin_moment_within_a_sphere_μB": 0.53}, "structure": {"cell": {"a": 5.021, "c": 5.351}, "sites": [["Sr", "1a", 0, 0, 0], ["Al", "1d", "1/3", "2/3", 0.5], ["Ru", "1f", "2/3", "1/3", 0.5], ["O", "6l", -0.001, 0.3904, 0.6988]], "relaxed_in": "r²SCAN", "starting_structure": "a calculated one from the Alexandria database"}, "ground_state": {"method": "r²SCAN", "program": "dft", "energy_above_hull_meV_per_atom": 114, "magnetic_order": "antiferromagnetic"}, "notes_on_the_results": {"notes": ["In the calculated order, spins are parallel out to 5.02 Å, and opposed in all of the Ru–Ru pairs at 5.35 Å and in all at 7.34 Å. The real crystal's pattern can be another.", "It isn't an altermagnet, since a translation takes one spin's atoms to the other's, which makes the two spins' bands the same at every k-point. None of the orders that were searched is one.", "The remaining notes are on the crystal's structure and ground state.", "Without a U, the gap in r²SCAN of a compound with moments on an open d shell can be several times too narrow.", "The ground state leaves out spin–orbit coupling, which is strong on Ru, and can change or remove the moments, and with them the order and any gap."]}}